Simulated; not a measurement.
{"film": "amorphous InGaZnO₄ of low density (5.24 g/cm³)", "defect": "one added H", "method": "Plane-wave PAW DFT in VASP 6.6.1, with the potentials In_d, Ga_d_GW, Zn, O and H, at 450 eV, in a periodic amorphous cell of about 72 metal atoms, made self-consistent at the one k-point (¼, ¼, ¼). Each run begins with a rough one in PBEsol, which in a charged cell gives a BRMIX warning, as it starts from neutral atoms. Every run is a single point at a structure that r²SCAN relaxed in our DFT code, in a cell that a learned potential had quenched. A defect's structure is a minimum from a search about one site. It needn't be the lowest there, nor its charge the stable one. The cell has one defect for about 100 O, and a uniform background cancels any charge. Its O are matched to the perfect film's by the least movement, which also names any vacant site, and a distance from the defect is from the nearest of that site and its H. r²SCAN and LAK are meta-GGAs, and HSE06 is a screened hybrid. A shift is a core electron's binding energy, as XPS sees it, less its element's mean in the perfect cell. An initial-state shift has no hole, and is that of the depth of r²SCAN's 1s level, for the metals too. A shift with the hole comes from the cost in total energy of taking an electron from one atom's O 1s, In 3d, Ga 2p or Zn 2p shell and out of the cell, while the valence electrons relax, without spin, and the atoms and the other core electrons are held. That cost less the 1s level's depth is set against its mean over eight O, or two atoms of that metal, drawn at random from the perfect cell, and the difference is added to the initial-state shift. A defect's cell is aligned with the perfect one on the levels of the half of the atoms that lie furthest from the defect. The atoms described are any hydroxyl's O, the nearest metal to any H on metal and, where electrons are trapped, the nearby metal or pair of metals whose spheres gain most s electrons in r²SCAN. Beside an H, those must also match the metals that hold the electrons in our DFT code. If that leaves no O or no metal, the most changed one is added, which is that within 4 Å whose 1s level the defect moves most, up or down. In, Ga and Zn count as bonded to O within 2.65, 2.35 and 2.5 Å, and to H within 2.45, 2.2 and 2.25, and H to O within 1.3.", "film's_making": "The film is modelled by 8 cubic, periodic and stoichiometric cells of 168 atoms, with no surface and no hydrogen of their own. A learned potential cooled each from a melt, at 10 K/ps from 1,900 to 700 K, in a swollen box that it then released, which left it less dense, with wider voids. r²SCAN relaxed the cells to zero pressure, though a cube keeps a shear stress of about 1 GPa, and aged them: it put a vacancy (neutral, and +2) or a proton at each O, or a hydride beside each metal atom, relaxed, undid that and relaxed again, and kept any form that was over 0.04 eV lower with no O–O or metal–metal bond. A wider search can still find lower ones. A sputtered or ALD film isn't made so, and its structure may differ.", "known_errors": "An initial-state shift can have the wrong sign beside a defect: in our first 450 or so defects, r²SCAN's hole added 0.4 to 1.0 eV at a hydroxyl, and took 0.3 to 1.0 eV from a metal with trapped electrons, 0.2 ± 0.1 from a hydride's metal and 0.1 ± 0.2 from an O beside a vacancy. Beside a charged defect that was alone, with no free carriers, the shifts would be roughly 0.2 eV higher for each positive charge and lower for each negative one, which can be 100% of them, and that isn't added. The few drawn atoms leave the zero of the shifts with a hole unsure by about 0.04 eV, or 8% of a shift of 0.5 eV. In five defects' cells, a cutoff of 600 eV or four k-points moved r²SCAN's shifts by at most 0.01 eV, or 2% of their mean size. Between gases, such shifts were within about 5% of those of PySCF with all electrons, though each metal had only two or three gases. No larger cell was tried, and no second code has repeated a film.", "lab_check": "Against hydroxyls' measured O 1s shifts in eight crystalline hydroxides and oxyhydroxides, r²SCAN's were 14% (0.16 eV) off on average, mostly too small, which passes our bar of 25%. LAK's and HSE06's were 12% off. In amorphous InGaZnO₄, ZnGa₂O₄ and ZnAl₂O₄, seven separations of O 1s from a metal's line, less the same in that metal's own oxide, were 92% (0.23 eV) off in r²SCAN, which misses that bar, though the sources themselves scatter by 0.1 to 0.3 eV. The shifts of metal–metal bonds in GaSe and InSe had the right sign and were 33% too small, but are too few for a test. No shift at a vacancy or a hydride was checked.", "series": "XPS shifts: added H atoms in amorphous InGaZnO₄ of low density (5.24 g/cm³)", "cell": {"name": "cell 7, site 77", "atoms_with_no_defect": "In24 Ga24 Zn24 O96", "side_Å": 13.43, "film's_density_g/cm³": 5.24}, "charge": "+1", "hydrogen_is": "a hydroxyl", "atoms_within_4_Å_of_the_defect_or_described_below,_by_their_numbers_in_this_cell,_xyz_in_Å": "H 168: 0.00 0.00 0.00; O 72: 0.14 0.68 -0.70; O 133: -0.13 -1.05 1.61; Zn 55: 0.15 -0.39 -2.54; Zn 68: 1.81 -0.82 1.67; In 14: 1.84 2.09 -0.09; In 9: -1.56 2.39 0.29; O 98: 0.41 -2.24 -1.84; O 146: 2.53 0.95 1.53; O 131: -1.70 1.42 2.19; Ga 36: -0.98 -2.94 -0.87; O 121: 2.83 -1.60 0.10; O 77: -2.47 -1.87 -1.00; O 152: 0.31 3.36 0.34; Zn 50: 3.02 -0.62 -1.58; O 147: -1.60 0.21 -3.14; In 7: -1.13 -0.25 3.43; O 119: -3.45 1.14 0.02; O 81: 2.97 1.28 -1.74; In 6: -3.34 -0.13 -1.60; In 18: -0.14 -2.95 2.40; Zn 60: -3.35 0.39 1.79; O 126: -1.95 3.05 -1.65", "about_this_form": ["The perfect film here is a lower form of the cell, to which the search for this defect led, though the drawn atoms are the first form's."], "atoms": [{"line": "O 1s of atom 72", "is": "a hydroxyl's O", "neighbours_(and_how_many_O_each_metal_has)": "Zn at 2.12 Å (4 O), In at 2.29 Å (5 O), In at 2.60 Å (6 O); H at 0.986 Å", "from_the_defect_Å": 0.99, "in_the_perfect_film": "Zn at 1.90 Å (4 O), Zn at 2.02 Å (4 O), In at 2.21 Å (5 O), In at 2.56 Å (6 O)", "moved_from_there_Å": 0.19, "initial-state_shift_in_r²SCAN_eV": 0.29, "of_which_the_change_from_the_perfect_film_eV": 0.6, "shift_with_the_hole_eV": {"r²SCAN": 0.5, "LAK": 0.63, "HSE06": 0.45}}, {"line": "Zn 2p of atom 50", "is": "the most changed metal within 4 Å", "neighbours": "O at 1.91, 1.94 and 1.95 Å; nearest metal Ga at 3.02 Å", "from_the_defect_Å": 3.47, "in_the_perfect_film": "O at 1.90, 1.90, 2.01 and 2.28 Å; nearest metal Zn at 2.77 Å", "moved_from_there_Å": 2.66, "initial-state_shift_in_r²SCAN_eV": 0.77, "of_which_the_change_from_the_perfect_film_eV": 0.42, "shift_with_the_hole_eV": {"r²SCAN": 0.66, "LAK": 0.7, "HSE06": 0.65}}], "other_atoms_within_4_Å": {"columns": "the atom (and its neighbours), its distance from the defect in Å, its initial-state shift in r²SCAN, and the change in that from the perfect film, in eV", "rows": ["O 133 (In2Zn, was In2Zn2) 1.92 -0.76 -0.31", "Zn 55 (4 O) 2.57 0.14 0.21", "Zn 68 (4 O) 2.60 -0.40 -0.41", "In 14 (5 O) 2.78 -0.28 0.29", "In 9 (6 O) 2.86 -0.43 -0.09", "O 98 (Ga2Zn, was Ga2Zn2) 2.93 0.39 -0.28", "O 146 (In2Zn) 3.10 -0.12 -0.06", "O 131 (In2GaZn) 3.12 -0.37 -0.04", "Ga 36 (4 O) 3.22 -0.17 -0.07", "O 121 (GaZn2, was InGaZn) 3.25 -0.14 0.35", "O 77 (InGaZn) 3.26 -0.42 -0.04", "O 152 (In2Zn) 3.39 -0.73 0.06", "O 147 (In2Zn2) 3.53 0.17 0.04", "In 7 (6 O) 3.62 -0.70 -0.17", "O 119 (In3Zn) 3.63 -0.17 0.02", "O 81 (InZn3, was InZn2) 3.68 0.20 1.28", "In 6 (5 O) 3.70 -0.12 0.08", "In 18 (5 O, was 6 O) 3.80 -0.24 -0.06", "Zn 60 (4 O) 3.82 -0.05 -0.06", "O 126 (In3) 3.98 -0.42 0.05"]}, "initial-state_shifts_in_r²SCAN_of_the_cell's_95_O_other_than_a_hydroxyl's": {"mean_change_from_the_perfect_film_of_the_11_within_4_Å_eV": 0.1, "greatest_eV": {"here": 0.91, "at_the_same_sites_in_the_perfect_film": 0.88}, "number_over_+0.8_eV": {"here": 4, "at_the_same_sites_in_the_perfect_film": 3}}, "rough_addition_to_the_shifts_beside_the_defect_if_it_were_alone,_with_no_background_or_free_carriers,_as_a_point_charge_in_the_film's_calculated_static_permittivity_eV": 0.25, "mean_seconds_for_one_hole_on_16_vCPUs,_with_the_last_two_starting_from_r²SCAN's_orbitals": {"the start in PBEsol": 288, "r²SCAN": 451, "LAK": 520, "HSE06": 3088}, "run_times": ["r²SCAN ground state, with core levels and field gradients, in VASP, 2 runs (168 to 169 atoms): 593 to 774 s each on 16 vCPUs (AMD EPYC, Intel Xeon).", "single points with a core hole in r²SCAN, then LAK, then HSE06, in VASP, 2 runs (169 atoms): 3,946 to 4,749 s each on 16 vCPUs (AMD EPYC).", "LAK ground state, with core levels and field gradients, in VASP (169 atoms): 727 s on 16 vCPUs (Intel Xeon).", "HSE06 ground state, with core levels and field gradients, in VASP (169 atoms): 4,370 s on 16 vCPUs (AMD EPYC)."]}